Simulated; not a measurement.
{"formula": "In3Sn3Bi", "space_group": "P-1", "property": "electric field gradients and quadrupole couplings", "method": {"name": "r²SCAN", "program": "dft", "known_error": "In our tests on 74 crystals, 83 quadrupole couplings of various elements lay typically 10% from the measured ones, and within 25% four times in five, though small ones can be far off."}, "notes": ["The gradients are for atoms at rest. Vzz is the tensor's principal value of largest size. A coupling is the size of eQVzz/h, for the isotope's tabulated quadrupole moment Q (Stone, IAEA, INDC(NDS)-0833, 2021, and for Bi arXiv:2503.19488). A site's number counts its element's sites in the structure's order. The gradients are calculated with harder PAW data than usual, which can change the gradients at elements other than Bi by about a tenth.", "Spin–orbit coupling is left out, which can move the gradients at and beside In, Sn and Bi. In our tests it moved some heavy elements' by next to nothing, and Bi's in Bi₂Se₃ by over half.", "The remaining notes are on the crystal's structure and ground state.", "The crystal's structure is within 0.1 Å of space group C2/m.", "r²SCAN puts grey tin, the reference for Sn, about 0.1 eV per atom too far below white tin, the metal (against the real difference in Mehl et al., arXiv:2010.07168). So a metal's formation energy can be about 0.1 eV too high for each Sn atom, as our fit to measured intermetallics also finds, with a wide scatter. That changes its energy above the hull only where elemental Sn is a competing phase."], "caution": "Some of these results are doubtful; see the notes after them.", "values": {"sites": {"In1": {"Vzz_1e21_V_per_m2": -4.93, "asymmetry": 0.64, "isotope": "115In", "quadrupole_coupling_size_MHz": 92.0, "highest_NQR_line_MHz": 14.8}, "In2": {"Vzz_1e21_V_per_m2": -7.09, "asymmetry": 0.52, "isotope": "115In", "quadrupole_coupling_size_MHz": 132, "highest_NQR_line_MHz": 21.6}, "In3": {"Vzz_1e21_V_per_m2": -7.41, "asymmetry": 0.2, "isotope": "115In", "quadrupole_coupling_size_MHz": 138, "highest_NQR_line_MHz": 23.0}, "Sn1": {"Vzz_1e21_V_per_m2": null}, "Sn2": {"Vzz_1e21_V_per_m2": -11.4, "asymmetry": 0.49}, "Sn3": {"Vzz_1e21_V_per_m2": -12.6, "asymmetry": 0.36}, "Bi": {"Vzz_1e21_V_per_m2": -19.0, "asymmetry": 0.66, "Vzz_axis": "along a (towards a neighbouring Sn)", "isotope": "209Bi", "quadrupole_coupling_size_MHz": 194, "highest_NQR_line_MHz": 31.2}}}, "structure": {"cell": {"a": 6.122, "b": 9.03, "c": 8.725, "alpha": 118.08, "beta": 89.94, "gamma": 109.75}, "sites": [["In", "2i", -0.0367, 0.4275, 0.2871], ["In", "2i", 0.2451, -0.0098, 0.9903], ["In", "2i", 0.1047, 0.7091, 0.1437], ["Sn", "2i", 0.1745, 0.8477, 0.5648], ["Sn", "2i", 0.3877, 0.2764, 0.8594], ["Sn", "2i", 0.5364, 0.5714, 0.7315], ["Bi", "2i", 0.3232, 0.1489, 0.4232]], "relaxed_in": "r²SCAN", "starting_structure": "a calculated one from the Alexandria database"}, "ground_state": {"method": "r²SCAN", "program": "dft", "energy_above_hull_meV_per_atom": 100, "magnetic_order": "none"}, "notes_on_the_results": {"notes": ["In 10²¹ V/m², Vzz comes out as −1.83 (asymmetry 0.86) at Sn1. That isn't given as a value, since it changes much with the k-points.", "At Bi, a coarser mesh of k-points changes the gradient by 6%.", "By Löwdin's projections, Bi's p orbital along the axis of Vzz holds 1.05 electrons, and the two across it 1.00 each on average. These counts move charge from anions to cations, so they compare only between sites with like neighbours, and to about 0.03 electron. In our tests an imbalance of under 0.2 electron followed the gradient poorly.", "At In1, In2, In3, Sn2 and Sn3, a coarser mesh of k-points may change the gradient by up to a quarter, or by 0.04 × 10²¹ V/m² where it is small.", "Where the asymmetry is near 1, Vzz's sign and axis say little.", "The remaining notes are on the crystal's structure and ground state.", "The crystal's relaxation moved far from the starting structure."]}, "run_times": {"this_property": ["r²SCAN single point with electric field gradients, 2 runs (14 atoms, 800 eV cutoff): 89 s (240 k-points) and 6.4 min (539 k-points) on 16 vCPUs.", "r²SCAN single point (14 atoms, 240 k-points): 25 s on 16 vCPUs (AMD EPYC).", "Together these used 2.2 vCPU-hours."]}}